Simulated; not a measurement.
{"formula": "La2CdRhO6", "space_group": "P2_1/c", "property": "relaxed structure and formation energy", "method": {"name": "r²SCAN", "program": "dft", "known_error": "On oxides and halides in our tests, it missed measured formation enthalpies by 0.07 eV per atom and volumes by 1% on average. Its competing phases and elements may have used any of our builds. Put on one zero, their energies agreed within 0.13 meV per atom in nine of ten, but about one magnetic run in fifty ended in another state."}, "notes": ["A learned potential took the relaxation's first steps, and DFT finished it. No distortion of lower symmetry was looked for, except any that an order of spins or orbitals brings, so the crystal may be unstable against one.", "The hull is built from a list of measured and predicted phases of these elements, in the same method. Most of those were relaxed by a learned potential and then loosely by DFT, which in a few left the potential's cell as it was.", "In our tests the cohesive energies of 22 transition metals missed by 0.4 eV per atom on average, and a compound carries its elements' errors in proportion.", "A label such as O1 counts that element's sites, in the structure's order.", "The formation energy is relative to double hcp La, hcp Cd, fcc Rh and O₂ molecules.", "Our list of phases has no other structure of this formula, so none was compared.", "The calculation leaves out spin–orbit coupling, which is strong on Rh, and can change or remove the moments, and with them the order and any gap.", "r²SCAN can choose the wrong magnetic order, or give one to a crystal that really has none."], "caution": "Some of these results are doubtful; see the notes after them.", "structure": {"cell": {"a": 5.624, "b": 5.914, "c": 9.884, "beta": 124.53}, "sites": [["La", "4e", 0.2628, 0.0615, 0.7484], ["Cd", "2a", 0, 0, 0], ["Rh", "2d", 0.5, 0, 0.5], ["O", "4e", 0.154, 0.0432, 0.2626], ["O", "4e", 0.2601, 0.6794, 0.0506], ["O", "4e", 0.3879, 0.2173, 0.0614]], "relaxed_in": "r²SCAN", "before_relaxation": {"source": "a calculated one from the Alexandria database", "space_group": "P2_1/c", "cell": {"a": 5.661, "b": 6.035, "c": 9.914, "beta": 124.67}, "sites": [["La", "4e", 0.268, 0.0656, 0.7485], ["Cd", "2a", 0, 0, 0], ["Rh", "2d", 0.5, 0, 0.5], ["O", "4e", 0.1493, 0.0496, 0.2669], ["O", "4e", 0.2599, 0.6793, 0.0547], ["O", "4e", 0.3961, 0.2138, 0.0671]]}}, "values": {"formation_energy_eV_per_atom": -2.408, "energy_above_hull_meV_per_atom": 9, "cohesive_energy_eV_per_atom": 5.55, "band_gap_eV": 0.13, "gap_is_direct": false, "least_direct_gap_eV": 0.24, "density_g_per_cm3": 7.22, "volume_Å3_per_atom": 13.54, "magnetic_order": "ferromagnetic", "kind_of_order_is_decided_in_this_method": true, "net_moment_μB_per_formula_unit": 1.0, "dimensions_of_bonding": 3, "is_polar": false, "nearest_neighbours_Å": {"Rh–O": 1.99, "Cd–O": 2.24, "La–O": 2.37}, "neighbours": {"La": "8 O at 2.37 to 2.91 Å [1 more O at 3.40 Å]", "Cd": "6 O (2 at 2.24, 2 at 2.27 and 2 at 2.30 Å) [CdO₆ octahedron, angles 86 to 94°]", "Rh": "6 O (2 at 1.99, 2 at 2.00 and 2 at 2.04 Å) [RhO₆ octahedron]", "O1": "1 Rh at 2.04 Å, 1 Cd at 2.24 Å and 2 La at 2.37 and 2.44 Å", "O2": "1 Rh at 1.99 Å, 1 Cd at 2.27 Å and 3 La (1 at 2.41, 1 at 2.73 and 1 at 2.83 Å)", "O3": "1 Rh at 2.00 Å, 1 Cd at 2.30 Å and 3 La (1 at 2.43, 1 at 2.66 and 1 at 2.91 Å)"}, "shortest_distances_of_other_pairs_Å": {"La–Cd": 3.29, "La–Rh": 3.31, "La–La": 3.97}, "lowest_mixture_of_other_formulas": [{"formula": "La5Rh2O12", "space_group": "C2/m", "share_of_atoms": 0.633, "formation_energy_eV_per_atom": -2.791, "structure_is_from": "Alexandria"}, {"formula": "CdO", "space_group": "Fm-3m", "share_of_atoms": 0.2, "formation_energy_eV_per_atom": -1.257, "structure_is_from": "the Materials Project"}, {"formula": "LaRhO3", "space_group": "Pnma", "share_of_atoms": 0.167, "formation_energy_eV_per_atom": -2.389, "structure_is_from": "the Materials Project"}], "energy_above_that_mixture_meV_per_atom": 9}, "notes_on_the_results": {"notes": ["Through its 8 O, La shares faces with 1 Cd and 1 Rh, edges with 4 La, 2 Cd and 2 Rh, and corners with 6 La, 1 Cd and 1 Rh. Through its 6 O, Cd shares faces with 2 La, edges with 4 La, and corners with 2 La and 6 Rh. Through its 6 O, Rh shares faces with 2 La, edges with 4 La, and corners with 2 La and 6 Cd.", "The band gap is indirect, from Γ to the zone-boundary point k = (0.5, 0, 0). Both edges of the gap belong to the minority spin. The least direct gap within one spin lies at Γ. Here k is in the reciprocal axes of the conventional cell.", "Without a U, the gap in r²SCAN of a compound with moments on an open d shell can be several times too narrow."]}, "run_times": {"relaxation_and_ground_state": ["The learned potential PET-MAD, first guess at the structure, which DFT may not use (20 atoms): 10 s on 4 vCPUs (AMD EPYC).", "r²SCAN single point, 3 runs (20 atoms): from 17 s (54 k-points, light settings) to 66 s (36 k-points, spin-polarised) on 4 vCPUs (Intel Xeon), summing to 1.9 min.", "r²SCAN single point, 16 runs (spin-polarised): from 10 s (40 atoms, 3×3×3 k-mesh, light settings) to 63 s (40 atoms, 80 k-points) on 16 vCPUs, summing to 7.6 min.", "r²SCAN relaxation (20 atoms, 150 k-points, spin-polarised, 10 steps): 2.0 min on 16 vCPUs (Intel Xeon).", "r²SCAN single point with band energies, 2 runs (20 atoms, 160 k-points, spin-polarised): 44 s (bands at 15 k-points) and 76 s (bands at 161 k-points) on 16 vCPUs (Intel Xeon).", "Together these used 3.2 vCPU-hours."]}}